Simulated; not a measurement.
{"material": "amorphous SiO₂/largely crystalline HfO₂ with an oxide layer of 75% Zr and 25% Sr", "family": "dipole layers between amorphous silica and largely crystalline hafnia", "design": {"dopant": "Sr", "codopant": "Zr", "share": 75}, "added_cations_1e14_per_cm2": {"Sr": 1.81, "Zr": 5.44}, "method": "Learned potentials made this structure. NEP89 quenched the two films, and PET-MAD relaxed them, and then, with every mass set to 25 u, melted the middle of the stack at 5000 K, held it at 3200 K for 4.5 ps, cooled it to 1400 K in 9 ps and then to 100 K, and relaxed it. r²SCAN at 500 eV (PAW, Γ point, dipole correction) then relaxed it for up to 12 steps, towards 0.12 eV/Å. Atoms tagged 0 stayed where the potentials put them, and those tagged 2 moved as one body. The undoped stacks' and crystalline oxides' values were calculated beforehand in the DFT code, with the same PAW files. A threshold shift is the vacuum step of a blank, which is the same stack with a layer of HfO₂, less this stack's.", "check_against_measurements": "This method missed its check: for six elements, differences between mean shifts were 0.32 V off, where 0.25 was allowed and predicting no change gives 0.44. That supports a large change's direction, and not its size. The other quantities are unchecked. Measured with Sr alone, in other stacks: the most negative of five caps of unknown dose (Kirsch et al., Applied Physics Letters, 2008), whose shifts were 0.25 to 0.6 V in size (Sivasubramani et al., VLSI Symposium 2007). No measured shift was compared for Zr.", "limits": "There is no silicon channel, gate metal or fixed charge, and the layer was put at the interface by hand. The potentials have no explicit long-range electrostatics. PET-MAD's energies favour large dipoles more than r²SCAN's do, so it probably exaggerates differences between layers. The slab's free faces can set its gap. The melt's height is fixed by an assumed volume for each oxide, which the added thickness mostly repeats.", "note": "This is one small glass. Its step scatters from glass to glass by 0.6 to 1.2 V, depending on the layer, so only the mean of many is a prediction. A state's shares are as the DFT code divides it among the atoms, and another division would give other shares.", "zero_of_the_shifts": "The blank only adds HfO₂ to HfO₂, which should shift nothing, yet its vacuum step lies 0.26 ± 0.05 V from that of the stack with no layer, for an unknown cause. So the zero of these shifts is unsure by about that much, and those from the blank were mostly more negative than the measured ones.", "threshold_shift_of_all_cells_V": {"mean": -0.429, "standard_error": 0.064, "cells": 127, "mean_from_the_stack_with_no_layer": -0.161}, "r2SCAN": {"vacuum_step_hafnia_less_silica_eV": -0.928, "slab_gap_eV": 4.337, "highest_filled_state_shares": {"Si": 0.02, "O": 0.96, "Hf": 0.0, "Zr": 0.01, "Sr": 0.0}, "lowest_empty_state_shares": {"Si": 0.0, "O": 0.39, "Hf": 0.61, "Zr": 0.01, "Sr": 0.0}, "threshold_shift_V": 0.307, "largest_force_left_eV_per_angstrom": 0.113, "dopants": {"Sr": {"effective_coordination_number": 6.2, "oxygen_bond_angstrom": 2.699, "share_of_its_oxygens_on_Si": 0.93, "share_of_its_oxygens_on_Hf": 0.14}, "Zr": {"effective_coordination_number": 5.5, "oxygen_bond_angstrom": 2.09, "share_of_its_oxygens_on_Si": 0.4, "share_of_its_oxygens_on_Hf": 0.48}}, "Si_O_Si_bridges": 41, "oxygens_on_one_Si": 14, "O_O_bonds": 0}, "structure_from_the_learned_potentials": {"cell_angstrom": [10.5, 10.5, 30.0], "elements": "Si O O Si Si O O O O Si O O O Si O Si O Si O O O O Si O Si Si Si Si O O Si O O O Si Si Si Si O O O O Si O O O Si O O O O O O O O Si O O O O O O O O O Si O Si O Si O Si O O O Hf O O Hf O Hf Hf Hf O O Hf Hf O Hf O O O Hf O Hf O O O O O Hf Hf O O Hf O Hf O O O O O O Hf Hf O O Hf O O O O O Hf O Hf O O O Hf O Hf O O O Hf Hf O O Hf O O O O O O O O Zr Zr Sr O O Zr Zr O O O O Zr Sr O Zr O O O", "tags": "0111101011101010110111000111001100110100100001010011111111011110001000012122112121212112222112111121222122111121111221221211222222122112121121211111111111111111111111", "positions_angstrom": [[6.169, 8.598, 8.813], [0.537, 1.364, 11.971], [10.011, 3.197, 10.087], [9.698, 0.466, 11.803], [8.193, 3.87, 13.671], [3.147, 6.063, 7.054], [5.864, 6.812, 14.852], [7.966, 6.501, 6.31], [5.679, 8.088, 10.269], [8.85, 0.938, 14.434], [8.575, 5.155, 14.615], [3.481, 0.656, 8.473], [6.64, 3.774, 13.333], [1.668, 5.991, 7.744], [6.458, 8.3, 12.84], [1.436, 3.488, 6.444], [1.97, 10.142, 13.248], [1.801, 1.264, 12.99], [7.749, 8.847, 9.004], [4.774, 9.436, 14.28], [5.006, 1.276, 10.498], [1.573, 7.819, 11.778], [9.06, 3.06, 6.79], [9.16, 4.525, 7.435], [2.323, 1.757, 8.661], [10.423, 4.204, 11.335], [9.469, 4.921, 16.009], [0.901, 7.109, 10.461], [2.502, 4.258, 5.431], [5.231, 5.897, 5.654], [8.905, 7.947, 9.663], [5.444, 4.715, 17.069], [0.892, 1.212, 9.183], [1.892, 6.64, 9.224], [6.65, 7.457, 11.436], [1.981, 4.118, 13.631], [6.396, 6.218, 6.798], [0.982, 8.859, 12.909], [6.425, 4.864, 7.735], [9.197, 1.808, 7.824], [10.402, 0.76, 14.723], [5.918, 7.503, 7.653], [6.14, 3.351, 7.158], [2.119, 2.193, 7.109], [5.834, 2.175, 8.227], [2.879, 2.78, 9.772], [3.899, 4.96, 6.081], [6.509, 5.892, 11.591], [10.445, 3.09, 5.85], [4.702, 3.563, 6.409], [0.559, 8.108, 14.264], [3.215, 1.665, 12.254], [0.021, 5.776, 10.868], [1.381, 4.035, 12.084], [8.248, 7.655, 11.117], [3.9, 2.425, 10.978], [4.625, 3.778, 11.318], [9.122, 0.662, 10.297], [7.493, 2.953, 6.275], [2.183, 3.146, 17.164], [7.839, 10.342, 14.977], [10.451, 8.354, 9.937], [9.244, 3.911, 12.445], [9.209, 6.753, 8.641], [0.376, 6.528, 6.823], [5.028, 0.92, 8.892], [10.061, 9.482, 12.336], [9.854, 1.72, 9.306], [5.696, 10.062, 8.392], [9.309, 6.097, 7.193], [1.32, 4.409, 7.804], [5.065, 7.868, 13.817], [7.33, 10.117, 22.751], [5.643, 8.391, 20.691], [2.076, 2.381, 24.516], [5.58, 3.752, 23.041], [10.052, 6.4, 16.336], [1.375, 5.39, 14.399], [3.832, 6.336, 24.144], [3.452, 7.529, 15.166], [2.08, 3.751, 23.043], [7.4, 2.42, 16.851], [9.079, 9.003, 23.044], [2.697, 5.91, 17.116], [5.582, 5.191, 24.567], [7.322, 2.0, 20.529], [0.278, 7.64, 20.481], [7.328, 7.591, 22.56], [0.332, 6.338, 24.144], [0.327, 7.59, 22.559], [9.079, 7.632, 24.517], [2.512, 0.828, 19.931], [1.878, 9.838, 18.816], [5.581, 10.441, 24.566], [2.206, 4.607, 18.822], [2.002, 8.82, 16.893], [9.316, 6.325, 20.205], [7.053, 0.65, 17.866], [2.077, 7.631, 24.519], [2.748, 0.946, 15.734], [2.079, 9.002, 23.045], [7.331, 6.337, 24.143], [3.824, 7.59, 22.56], [5.704, 2.137, 15.766], [0.33, 1.088, 24.141], [0.33, 10.115, 22.753], [0.752, 1.926, 16.239], [7.089, 5.862, 19.372], [1.994, 8.791, 20.909], [3.72, 8.897, 19.086], [0.326, 2.339, 22.557], [2.473, 3.684, 20.665], [5.173, 8.399, 17.104], [8.916, 4.619, 19.221], [7.551, 7.591, 20.383], [9.08, 10.441, 24.567], [3.823, 2.339, 22.558], [5.625, 4.539, 19.086], [0.331, 4.867, 22.754], [2.08, 10.44, 24.568], [9.186, 1.57, 16.958], [5.577, 2.382, 24.512], [1.839, 6.432, 19.902], [3.613, 7.494, 20.428], [2.082, 5.189, 24.569], [3.83, 1.088, 24.142], [9.077, 2.382, 24.513], [3.83, 4.866, 22.754], [5.577, 7.632, 24.515], [9.08, 3.753, 23.041], [8.753, 3.551, 20.869], [7.33, 1.089, 24.14], [3.829, 10.115, 22.754], [8.837, 0.869, 19.99], [8.383, 4.402, 17.12], [5.579, 9.003, 23.043], [3.793, 2.114, 20.495], [7.325, 2.342, 22.557], [7.598, 8.868, 18.81], [9.099, 10.479, 18.341], [9.081, 5.191, 24.567], [5.595, 0.843, 20.241], [7.331, 4.868, 22.751], [5.613, 3.49, 20.911], [1.618, 2.516, 14.084], [3.575, 4.2, 13.844], [8.288, 2.517, 14.703], [0.05, 8.94, 18.95], [4.654, 6.517, 16.571], [5.112, 5.023, 12.753], [5.936, 0.975, 13.507], [4.304, 6.92, 12.761], [8.513, 0.98, 12.782], [1.498, 6.905, 15.723], [3.638, 9.558, 16.032], [4.25, 5.935, 19.314], [0.282, 4.427, 18.698], [0.669, 0.626, 17.836], [7.216, 3.131, 18.81], [5.686, 9.781, 18.767], [8.409, 7.919, 14.511], [10.455, 3.697, 15.801], [3.959, 2.227, 16.786], [4.301, 0.376, 17.587], [4.166, 3.057, 18.708], [9.069, 8.734, 21.035]]}, "structure_after_r2SCAN": {"cell_angstrom": [10.5, 10.5, 30.0], "elements": "Si O O Si Si O O O O Si O O O Si O Si O Si O O O O Si O Si Si Si Si O O Si O O O Si Si Si Si O O O O Si O O O Si O O O O O O O O Si O O O O O O O O O Si O Si O Si O Si O O O Hf O O Hf O Hf Hf Hf O O Hf Hf O Hf O O O Hf O Hf O O O O O Hf Hf O O Hf O Hf O O O O O O Hf Hf O O Hf O O O O O Hf O Hf O O O Hf O Hf O O O Hf Hf O O Hf O O O O O O O O Zr Zr Sr O O Zr Zr O O O O Zr Sr O Zr O O O", "tags": "0111101011101010110111000111001100110100100001010011111111011110001000012122112121212112222112111121222122111121111221221211222222122112121121211111111111111111111111", "positions_angstrom": [[6.169, 8.598, 8.813], [0.501, 1.274, 11.966], [9.982, 3.175, 10.096], [9.666, 0.379, 11.775], [8.129, 3.715, 13.676], [3.147, 6.063, 7.054], [5.712, 6.571, 14.775], [7.966, 6.501, 6.31], [5.659, 8.068, 10.256], [8.772, 0.78, 14.389], [8.476, 4.984, 14.654], [3.481, 0.656, 8.473], [6.585, 3.638, 13.307], [1.668, 5.991, 7.744], [6.353, 8.188, 12.855], [1.436, 3.488, 6.444], [1.922, 10.04, 13.258], [1.757, 1.156, 12.988], [7.749, 8.847, 9.004], [4.655, 9.263, 14.312], [4.996, 1.255, 10.498], [1.554, 7.746, 11.794], [9.06, 3.06, 6.79], [9.16, 4.525, 7.435], [2.323, 1.757, 8.661], [10.39, 4.144, 11.368], [9.357, 4.724, 16.05], [0.884, 7.056, 10.473], [2.502, 4.258, 5.431], [5.231, 5.897, 5.654], [8.874, 7.918, 9.686], [5.267, 4.46, 17.071], [0.892, 1.212, 9.183], [1.892, 6.64, 9.224], [6.574, 7.381, 11.433], [1.927, 3.989, 13.66], [6.396, 6.218, 6.798], [0.931, 8.761, 12.923], [6.425, 4.864, 7.735], [9.197, 1.808, 7.824], [10.323, 0.633, 14.704], [5.918, 7.503, 7.653], [6.14, 3.351, 7.158], [2.119, 2.193, 7.109], [5.834, 2.175, 8.227], [2.877, 2.772, 9.775], [3.899, 4.96, 6.081], [6.439, 5.815, 11.596], [10.445, 3.09, 5.85], [4.702, 3.563, 6.409], [0.49, 7.98, 14.258], [3.168, 1.552, 12.232], [0.013, 5.715, 10.889], [1.341, 3.93, 12.107], [8.179, 7.594, 11.12], [3.864, 2.372, 10.997], [4.562, 3.718, 11.385], [9.132, 0.614, 10.26], [7.493, 2.953, 6.275], [2.062, 2.934, 17.192], [7.77, 10.163, 14.911], [10.419, 8.303, 9.98], [9.206, 3.825, 12.468], [9.209, 6.753, 8.641], [0.376, 6.528, 6.823], [5.028, 0.92, 8.892], [10.023, 9.395, 12.329], [9.854, 1.72, 9.306], [5.696, 10.062, 8.392], [9.309, 6.097, 7.193], [1.32, 4.409, 7.804], [4.937, 7.716, 13.808], [7.169, 9.821, 22.766], [5.486, 8.117, 20.713], [1.915, 2.086, 24.532], [5.419, 3.457, 23.057], [9.943, 6.208, 16.37], [1.259, 5.226, 14.428], [3.671, 6.041, 24.16], [3.328, 7.347, 15.156], [1.919, 3.456, 23.059], [7.29, 2.183, 16.858], [8.918, 8.707, 23.059], [2.571, 5.713, 17.114], [5.422, 4.895, 24.583], [7.165, 1.743, 20.538], [0.117, 7.38, 20.495], [7.167, 7.295, 22.575], [0.171, 6.042, 24.16], [0.166, 7.294, 22.575], [8.919, 7.337, 24.532], [2.366, 0.571, 19.958], [1.721, 9.59, 18.844], [5.42, 10.146, 24.582], [2.055, 4.37, 18.851], [1.883, 8.606, 16.918], [9.16, 6.062, 20.233], [6.939, 0.407, 17.873], [1.916, 7.336, 24.534], [2.611, 0.734, 15.776], [1.918, 8.706, 23.061], [7.17, 6.042, 24.159], [3.664, 7.294, 22.576], [5.602, 1.898, 15.772], [0.169, 0.793, 24.157], [0.169, 9.82, 22.769], [0.622, 1.72, 16.295], [6.936, 5.606, 19.38], [1.836, 8.526, 20.919], [3.581, 8.662, 19.099], [0.165, 2.044, 22.573], [2.333, 3.42, 20.66], [5.035, 8.132, 17.113], [8.759, 4.365, 19.255], [7.395, 7.327, 20.396], [8.919, 10.145, 24.583], [3.662, 2.044, 22.573], [5.469, 4.282, 19.09], [0.17, 4.571, 22.77], [1.92, 10.144, 24.583], [9.072, 1.342, 16.969], [5.416, 2.087, 24.528], [1.688, 6.198, 19.89], [3.47, 7.253, 20.432], [1.922, 4.894, 24.584], [3.669, 0.793, 24.158], [8.916, 2.087, 24.528], [3.669, 4.57, 22.769], [5.416, 7.337, 24.531], [8.919, 3.458, 23.057], [8.593, 3.28, 20.886], [7.17, 0.794, 24.156], [3.668, 9.82, 22.769], [8.692, 0.616, 20.018], [8.258, 4.192, 17.144], [5.418, 8.708, 23.058], [3.656, 1.846, 20.507], [7.164, 2.046, 22.572], [7.446, 8.617, 18.832], [8.959, 10.239, 18.37], [8.92, 4.896, 24.583], [5.447, 0.577, 20.245], [7.17, 4.573, 22.767], [5.465, 3.228, 20.922], [1.595, 2.384, 14.098], [3.516, 4.109, 13.896], [8.2, 2.344, 14.689], [-0.111, 8.692, 18.965], [4.513, 6.264, 16.538], [5.068, 4.947, 12.82], [5.834, 0.785, 13.508], [4.184, 6.816, 12.711], [8.455, 0.862, 12.738], [1.373, 6.734, 15.755], [3.516, 9.351, 16.054], [4.096, 5.671, 19.347], [0.133, 4.191, 18.736], [0.53, 0.396, 17.877], [7.07, 2.883, 18.813], [5.546, 9.531, 18.772], [8.375, 7.723, 14.381], [10.346, 3.502, 15.835], [3.846, 2.015, 16.792], [4.209, 0.146, 17.579], [4.051, 2.775, 18.723], [8.91, 8.462, 21.049]]}, "run_times": ["melt and quench of 2 cells with the learned potential PET-MAD, 64 runs (166 atoms): 2,000 to 5,212 s each on 4 vCPUs (AMD EPYC, Intel Xeon).", "r²SCAN relaxation, 128 runs (166 atoms): 101 to 847 s each on 16 vCPUs (AMD EPYC, Intel Xeon).", "HSE06 single point, 4 runs (166 atoms): 490 to 643 s each on 16 vCPUs (AMD EPYC)."]}